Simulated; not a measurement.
{"formula": "Na2SnGe2O6(OH)2", "space_group": "P-1", "property": "Seebeck coefficient against doping and temperature", "of": {"carriers": "holes"}, "method": {"name": "Boltzmann equation at a constant relaxation time, on r²SCAN's bands with spin–orbit coupling", "program": "The DFT code and BoltzTraP2 26.3.1", "known_error": "In our only tests with gaps over 1 eV in r²SCAN, on three oxides and TiCoSb, whose gaps reach 2.2 eV, it fell short of all 14 measured coefficients, typically by a third. Our checks add no k-points between the lines that a note describes, so a value can occasionally be off by several times what they show, above all where many bands cross near an edge, as in a supercell."}, "notes": ["Each mass is that of one parabolic band with as many holes and the same conductivity or Seebeck coefficient.", "The values without an axis are for grains of all orientations side by side. In so low a symmetry the axes are the conductivity's principal ones, which are found anew at each doping and temperature.", "While one sign of carrier conducts, the coefficient depends on how the relaxation time changes with energy, and not on its length. The second set of values has scattering in proportion to the density of states, which in doped crystals missed measurements by more, nearly always falling short, and sometimes had the wrong sign.", "Doping only moves the Fermi level in the static crystal's bands, which is crude at 10²¹ per cm³. Phonon drag and polarons are left out, and whether the crystal can be so doped or so heated isn't calculated.", "The remaining notes are on the crystal's structure and ground state.", "The gap in r²SCAN is typically 20 to 30% too narrow, by our tests."], "caution": "Some of these results are doubtful; see the notes after them.", "structure": {"cell": {"a": 5.537, "b": 5.867, "c": 11.365, "alpha": 88, "beta": 79.7, "gamma": 75.77}, "sites": [["Na", "2i", -0.009, 0.8244, 0.6504], ["Na", "2i", 0.2617, 0.4203, 0.062], ["Sn", "1a", 0, 0, 0], ["Sn", "1f", 0.5, 0, 0.5], ["Ge", "2i", 0.1783, 0.2837, 0.7497], ["Ge", "2i", 0.3261, 0.5604, 0.3748], ["O", "2i", 0.1322, 0.5582, 0.2662], ["O", "2i", 0.1644, 0.0637, 0.1406], ["O", "2i", 0.1576, 0.2526, 0.903], ["O", "2i", 0.2467, 0.8323, 0.4466], ["O", "2i", 0.2802, 0.3219, 0.4627], ["O", "2i", 0.2945, 0.0249, 0.6687], ["O", "2i", 0.3135, 0.7388, 0.938], ["O", "2i", 0.3595, 0.496, 0.7079], ["H", "2i", 0.3414, 0.982, 0.1256], ["H", "2i", 0.3131, 0.7011, 0.8557]], "relaxed_in": "r²SCAN", "starting_structure": "a calculated one from the Materials Project"}, "values": {"net_doping_per_cm3": [1e+18, 1e+19, 1e+20, 1e+21], "seebeck_coefficient_microvolt_per_K": {"300 K": [750, 552, 353, 146], "600 K": [779, 581, 382, 179], "900 K": [824, 625, 427, 232]}, "seebeck_coefficient_with_scattering_by_density_of_states_microvolt_per_K": {"300 K": [763, 565, 366, 165], "600 K": [784, 585, 386, 180], "900 K": [808, 609, 410, 210]}, "seebeck_coefficient_by_axis_microvolt_per_K": {"best conducting": {"300 K": [758, 560, 361, 155], "600 K": [782, 583, 384, 179], "900 K": [815, 617, 418, 220]}, "second": {"300 K": [737, 538, 338, 126], "600 K": [770, 572, 373, 173], "900 K": [827, 629, 431, 239]}, "third": {"300 K": [725, 527, 328, 123], "600 K": [799, 601, 403, 214], "900 K": [917, 718, 522, null]}}, "conductivity_over_relaxation_time_1e18_per_ohm_m_s": {"300 K": [0.0019, 0.019, 0.19, 1.7], "600 K": [0.0013, 0.013, 0.13, 1.2], "900 K": [0.001, 0.01, 0.1, 0.97]}, "conductivity_over_relaxation_time_by_axis_1e18_per_ohm_m_s": {"best conducting": {"300 K": [0.0037, 0.037, 0.37, 3.5], "600 K": [0.0027, 0.027, 0.27, 2.5], "900 K": [0.0021, 0.021, 0.21, 2.0]}, "second": {"300 K": [0.0018, 0.018, 0.18, 1.5], "600 K": [0.0011, 0.011, 0.11, 0.95], "900 K": [0.00086, 0.0086, 0.085, 0.79]}, "third": {"300 K": [0.00025, 0.0025, 0.025, 0.2], "600 K": [0.00016, 0.0016, 0.016, 0.14], "900 K": [0.00016, 0.0016, 0.016, null]}}, "fermi_level_below_the_valence_band_top_eV": {"300 K": [-0.18, -0.12, -0.06, 0.01], "600 K": [-0.4, -0.28, -0.16, -0.03], "900 K": [-0.63, -0.45, -0.27, -0.08]}, "conductivity_mass_in_electron_masses": {"300 K": [15, 15, 15, 16], "600 K": [21, 21, 21, 24], "900 K": [27, 27, 27, 29]}, "seebeck_mass_in_electron_masses": {"300 K": [7.3, 7.3, 7.2, 5.9], "600 K": [4.6, 4.6, 4.5, 4.0], "900 K": [4.3, 4.3, 4.3, 4.2]}, "highest_power_factor_over_relaxation_time_1e10_W_per_m_K2_s": {"300 K": 4.1, "600 K": 3.8, "900 K": 5.2}, "doping_at_that_power_factor_per_cm3": {"300 K": 6e+20, "600 K": 8e+20, "900 K": 1e+21}, "seebeck_coefficient_at_that_power_factor_microvolt_per_K": {"300 K": 193, "600 K": 200, "900 K": 232}, "gap_of_these_bands_eV": 3.65}, "ground_state": {"method": "r²SCAN", "program": "dft", "energy_above_hull_meV_per_atom": 0, "magnetic_order": "none"}, "notes_on_the_results": {"notes": ["The holes are so heavy that they may hop rather than move in bands, which the calculation assumes.", "The bands have a gap of 3.65 eV, against a gap of 3.65 eV without spin–orbit coupling.", "Within 0.3 eV of their top, the valence bands have maxima at the zone-boundary point k = (0.5, 0, 0) (one valley), at the zone-boundary point k = (0.5, 0, 0) (one valley, 0.18 eV lower), at Γ (one valley, 0.23 eV lower) and at a point near k = (−0.4, 0.13, 0.22) (2 valleys, 0.23 eV lower). Here k is in the reciprocal axes of the conventional cell. Valleys with a barrier of under 15 meV between them count as one. Where two bands cross, the interpolation can make the crossing look like a valley.", "The sums count the calculated bands' states within 1.2 eV of the band edges, with BoltzTraP2's limit on the Fermi function's argument (fd._FD_XMAX) set to 60. For the second set, our script finds the mean squared velocity at each energy in bins of 0.005 meV, on up to eight randomly shifted k-meshes.", "BoltzTraP2 interpolated the bands from 1,026 k-points that symmetry leaves distinct, and misses further points near the edges by about 1 meV. The crystal's lattice planes lie up to 11.2 Å apart, so each k-point near a band edge was put on a line of 16 across the zone, at right angles to those planes. As a check, the sums were repeated with lines of half as many, and with a Fourier series that is smoother from one line to the next, each time with other random shifts. That changes the given tables of Seebeck coefficients and conductivities by 5% or less, with a coefficient's size taken as at least 86 μV/K and at most 500. Any that it changes by over 5%, or doesn't give, is null, as is an axis's coefficient wherever its conductivity is. So is any mass or power factor that rests on one, or itself changes by over 10%, or whose best doping isn't settled.", "The highest power factor is sought among the dopings of 10¹⁷ to 10²¹ per cm³ that give the coefficient the carriers' own sign, and leave the Fermi level within 0.5 eV of the gap. At 900 K it is still rising at one of those limits."]}, "run_times": {"this_property": ["r²SCAN+SOC single point with band energies, 3 runs (30 atoms, 30 k-points): from 39 s (bands at 53 k-points) to 69 s (bands at 106 k-points) on 16 vCPUs, summing to 2.6 min.", "r²SCAN+SOC single point with band energies, 5 runs (30 atoms, 30 k-points): from 1.8 min to 7.7 min (both of those: bands at 170 k-points) on 16 vCPUs (Intel Xeon), summing to 17 min.", "BoltzTraP2, band interpolation and Boltzmann transport, 3 runs (30 atoms, 19 bands): from 29 s (514 irreducible k-points) to 50 s (1,026 irreducible k-points) on 4 vCPUs (AMD EPYC), summing to 2.0 min.", "BoltzTraP2, band interpolation and search for valleys (30 atoms, 19 bands, 181 irreducible k-points): 3 s on 4 vCPUs (AMD EPYC).", "Together these used 5.3 vCPU-hours."]}}